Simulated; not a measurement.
{"film": "amorphous InGaZnO₄ (cooled at 270 K/ps)", "defect": "one added H", "method": "Plane-wave PAW DFT in VASP 6.6.1, with the potentials In_d, Ga_d_GW, Zn, O and H, at 450 eV, in a periodic amorphous cell of about 72 metal atoms, made self-consistent at the one k-point (¼, ¼, ¼). Each run begins with a rough one in PBEsol, which in a charged cell gives a BRMIX warning, as it starts from neutral atoms. Every run is a single point at a structure that r²SCAN relaxed in our DFT code, in a cell that a learned potential had quenched. A defect's structure is a minimum from a search about one site. It needn't be the lowest there, nor its charge the stable one. The cell has one defect for about 100 O, and a uniform background cancels any charge. Its O are matched to the perfect film's by the least movement, which also names any vacant site, and a distance from the defect is from the nearest of that site and its H. r²SCAN and LAK are meta-GGAs, and HSE06 is a screened hybrid. A shift is a core electron's binding energy, as XPS sees it, less its element's mean in the perfect cell. An initial-state shift has no hole, and is that of the depth of r²SCAN's 1s level, for the metals too. A shift with the hole comes from the cost in total energy of taking an electron from one atom's O 1s, In 3d, Ga 2p or Zn 2p shell and out of the cell, while the valence electrons relax, without spin, and the atoms and the other core electrons are held. That cost less the 1s level's depth is set against its mean over eight O, or two atoms of that metal, drawn at random from the perfect cell, and the difference is added to the initial-state shift. A defect's cell is aligned with the perfect one on the levels of the half of the atoms that lie furthest from the defect. The atoms described are any hydroxyl's O, the nearest metal to any H on metal and, where electrons are trapped, the nearby metal or pair of metals whose spheres gain most s electrons in r²SCAN. Beside an H, those must also match the metals that hold the electrons in our DFT code. If that leaves no O or no metal, the most changed one is added, which is that within 4 Å whose 1s level the defect moves most, up or down. In, Ga and Zn count as bonded to O within 2.65, 2.35 and 2.5 Å, and to H within 2.45, 2.2 and 2.25, and H to O within 1.3.", "film's_making": "The film is modelled by 8 cubic, periodic and stoichiometric cells of 168 atoms, with no surface and no hydrogen of their own. A learned potential cooled each from a melt, at 270 K/ps from 1,900 to 700 K, at no pressure. r²SCAN relaxed the cells to zero pressure, though a cube keeps a shear stress of about 1 GPa, and aged them: it put a vacancy (neutral, and +2) or a proton at each O, or a hydride beside each metal atom, relaxed, undid that and relaxed again, and kept any form that was over 0.04 eV lower with no O–O or metal–metal bond. A wider search can still find lower ones. A sputtered or ALD film isn't made so, and its structure may differ.", "known_errors": "An initial-state shift can have the wrong sign beside a defect: in our first 450 or so defects, r²SCAN's hole added 0.4 to 1.0 eV at a hydroxyl, and took 0.3 to 1.0 eV from a metal with trapped electrons, 0.2 ± 0.1 from a hydride's metal and 0.1 ± 0.2 from an O beside a vacancy. Beside a charged defect that was alone, with no free carriers, the shifts would be roughly 0.2 eV higher for each positive charge and lower for each negative one, which can be 100% of them, and that isn't added. The few drawn atoms leave the zero of the shifts with a hole unsure by about 0.04 eV, or 8% of a shift of 0.5 eV. In five defects' cells, a cutoff of 600 eV or four k-points moved r²SCAN's shifts by at most 0.01 eV, or 2% of their mean size. Between gases, such shifts were within about 5% of those of PySCF with all electrons, though each metal had only two or three gases. No larger cell was tried, and no second code has repeated a film.", "lab_check": "Against hydroxyls' measured O 1s shifts in eight crystalline hydroxides and oxyhydroxides, r²SCAN's were 14% (0.16 eV) off on average, mostly too small, which passes our bar of 25%. LAK's and HSE06's were 12% off. In amorphous InGaZnO₄, ZnGa₂O₄ and ZnAl₂O₄, seven separations of O 1s from a metal's line, less the same in that metal's own oxide, were 92% (0.23 eV) off in r²SCAN, which misses that bar, though the sources themselves scatter by 0.1 to 0.3 eV. The shifts of metal–metal bonds in GaSe and InSe had the right sign and were 33% too small, but are too few for a test. No shift at a vacancy or a hydride was checked.", "series": "XPS shifts: added H atoms in amorphous InGaZnO₄ (cooled at 270 K/ps)", "cell": {"name": "cell 2, site 107", "atoms_with_no_defect": "In24 Ga24 Zn24 O96", "side_Å": 13.05, "film's_density_g/cm³": 5.75}, "charge": "+1", "hydrogen_is": "a hydroxyl", "atoms_within_4_Å_of_the_defect_or_described_below,_by_their_numbers_in_this_cell,_xyz_in_Å": "H 168: 0.00 0.00 0.00; O 119: -0.42 -0.15 -0.88; O 107: 1.15 0.93 0.75; Zn 71: -2.22 -0.34 -0.48; Zn 60: 1.09 -0.49 -2.07; Ga 35: 1.08 2.07 -0.77; Ga 44: 2.69 -0.22 0.79; O 115: 2.77 -0.82 -0.98; O 106: -2.40 -1.74 0.86; O 75: -1.48 2.06 1.82; O 74: -0.51 3.02 -0.77; In 14: 0.52 1.64 2.70; O 113: 2.14 -1.63 1.88; O 77: 1.58 1.46 -2.50; O 128: 0.11 -3.37 0.12; O 95: -0.50 -0.36 -3.69; Ga 41: 1.63 -3.25 1.14; Ga 25: -1.57 -3.41 0.91; Ga 40: -1.04 3.68 0.91; O 90: 1.50 -2.15 -2.95; O 102: -3.89 0.44 -0.76; O 89: 2.41 3.18 -0.13", "about_this_form": ["A wider search in r²SCAN has since found a lower form at this site and charge."], "atoms": [{"line": "O 1s of atom 119", "is": "a hydroxyl's O", "neighbours_(and_how_many_O_each_metal_has)": "Zn at 1.86 Å (3 O), Zn at 1.96 Å (5 O); H at 0.983 Å", "from_the_defect_Å": 0.98, "in_the_perfect_film": "Zn at 1.84 Å (3 O), Ga at 1.89 Å (5 O), Zn at 1.92 Å (4 O)", "moved_from_there_Å": 0.65, "initial-state_shift_in_r²SCAN_eV": 0.45, "of_which_the_change_from_the_perfect_film_eV": 1.13, "shift_with_the_hole_eV": {"r²SCAN": 1.21, "LAK": 1.31, "HSE06": 1.22}}, {"line": "Ga 2p of atom 35", "is": "the most changed metal within 4 Å", "neighbours": "O at 1.85, 1.85, 1.90 and 1.90 Å; nearest metal Zn at 2.87 Å", "from_the_defect_Å": 2.46, "in_the_perfect_film": "O at 1.89, 1.89, 1.92, 1.97 and 2.06 Å; nearest metal Zn at 2.70 Å", "moved_from_there_Å": 0.35, "initial-state_shift_in_r²SCAN_eV": 0.71, "of_which_the_change_from_the_perfect_film_eV": 0.67, "shift_with_the_hole_eV": {"r²SCAN": 0.63, "LAK": 0.66, "HSE06": 0.63}}], "other_atoms_within_4_Å": {"columns": "the atom (and its neighbours), its distance from the defect in Å, its initial-state shift in r²SCAN, and the change in that from the perfect film, in eV", "rows": ["O 107 (InGa2) 1.66 0.49 0.53", "Zn 71 (3 O) 2.30 0.77 0.57", "Zn 60 (5 O, was 4 O) 2.39 -0.06 0.22", "Ga 44 (4 O) 2.81 0.30 0.36", "O 115 (GaZn3, was GaZn2) 3.05 0.22 0.47", "O 106 (Ga2Zn) 3.09 0.33 -0.12", "O 75 (InGa2) 3.12 0.48 0.13", "O 74 (Ga3) 3.15 0.93 0.40", "In 14 (5 O) 3.21 0.83 0.28", "O 113 (InGa2) 3.28 0.68 0.01", "O 77 (InGaZn2) 3.29 1.11 0.75", "O 128 (Ga2Zn) 3.38 0.58 -0.15", "O 95 (In2GaZn, was In2Ga) 3.74 0.14 0.34", "Ga 41 (4 O) 3.81 0.39 -0.12", "Ga 25 (4 O) 3.86 0.07 -0.14", "Ga 40 (4 O) 3.93 0.66 0.11", "O 90 (InGaZn2) 3.94 -0.10 -0.13", "O 102 (InGaZn2, was InGaZn) 3.99 0.21 0.46", "O 89 (InGa2) 3.99 0.49 0.39"]}, "initial-state_shifts_in_r²SCAN_of_the_cell's_95_O_other_than_a_hydroxyl's": {"mean_change_from_the_perfect_film_of_the_12_within_4_Å_eV": 0.26, "greatest_eV": {"here": 1.11, "at_the_same_sites_in_the_perfect_film": 0.89}, "number_over_+0.8_eV": {"here": 3, "at_the_same_sites_in_the_perfect_film": 3}}, "rough_addition_to_the_shifts_beside_the_defect_if_it_were_alone,_with_no_background_or_free_carriers,_as_a_point_charge_in_the_film's_calculated_static_permittivity_eV": 0.21, "mean_seconds_for_one_hole_on_16_vCPUs,_with_the_last_two_starting_from_r²SCAN's_orbitals": {"the start in PBEsol": 242, "r²SCAN": 426, "LAK": 534, "HSE06": 3166}, "run_times": ["r²SCAN ground state, with core levels and field gradients, in VASP, 2 runs (168 to 169 atoms): 747 to 799 s each on 16 vCPUs (AMD EPYC).", "single points with a core hole in r²SCAN, then LAK, then HSE06, in VASP, 2 runs (169 atoms): 3,644 to 5,095 s each on 16 vCPUs (AMD EPYC, Intel Xeon).", "LAK ground state, with core levels and field gradients, in VASP (169 atoms): 826 s on 16 vCPUs (AMD EPYC).", "HSE06 ground state, with core levels and field gradients, in VASP (169 atoms): 2,058 s on 16 vCPUs (Intel Xeon)."]}